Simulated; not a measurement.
{"title": "CCl₄ breaking its C–Cl bond, on bare Rh(111)", "sort": "an etchant's dissociation", "process": "chemical etching, by neutral molecules or atoms in a vacuum, with no ions, light or solvent", "equation": "the surface + CCl₄(g) → CCl₃ (on 2 Rh) + Cl (on 3 Rh), where the CCl₃ is held only through its Cl, with no bond from its C to the surface", "notation": "A star marks an atom that is bound to the rest of the solid, a dot a dangling bond, and (g) one molecule or atom in the gas.", "surface": "bare Rh(111).", "molecules": ["CCl₄, carbon tetrachloride"], "series": [{"series": "A molecule breaks one of its bonds on a bare surface (the surface: bare Rh(111))", "what_changes": "the etchant", "here": "CCl₄"}, {"series": "A molecule breaks one of its bonds on a bare surface (the etchant: CCl₄)", "what_changes": "the surface and its site", "here": "bare Rh(111)"}], "method": {"slab": "The slab was cut from the bulk crystal, with 4 atomic layers. The lowest 2 are held at the bulk's places. For this record DFT relaxed all but the 32 held atoms of the slab's 64 (Rh₆₄), in a periodic cell of 10.71 by 10.71 Å at 120° (0.99 nm²) that is 25 Å high.", "dft": "Plane-wave PAW DFT, with a cutoff of 510 eV (around which the plane waves fade out), a 3×3 mesh of k-points centred on Γ, Gaussian smearing of 0.2 eV and a dipole correction. Each gas is one molecule in a box, at the same cutoff. Structures were converged on r²SCAN+rVV10's own forces, to 0.03 eV/Å unless a doubt says otherwise, by our optimiser, in which a learned potential only chooses the next point. Each energy is then a single point with a search for lower electronic states, magnetic ones included. That search keeps the metal's magnetic order. The values in rev-vdW-DF2 and RPBE are such single points on r²SCAN+rVV10's structures, and not those methods' own minima or saddles. RPBE has no dispersion term, so can put a state that dispersion binds, as it does a large adsorbed molecule, far too high.", "search": "Paths were searched with the potential PET-MAD (PET-MAD-S 1.6, learned from r²SCAN without spin), with D3(BJ) added. From 2 choices of reacting atoms it relaxed 112 poses with the bonds half made, tried to climb from 20 of them to saddles, and drove the bonds from 10 other starts, and found 26 paths, repeats included. The choices were of these sorts: with only Cl drawn to Rh; with Cl drawn to Rh and C to Rh. 4 of the lowest paths were then tried in DFT. The record gives one that runs downhill from the gas if there is one, and otherwise the lowest, preferring those without side reactions. Each saddle has a negative curvature in DFT, and was followed down on both sides. A lower path, or another reaction altogether, may exist. Any barrier between the gas and the path's start wasn't searched for in DFT. Beside those counts, a second search from 39 new starts, with another learned potential, offered DFT two further paths. The path that is given came from it. The lowest product was sought from poses of the whole gas, and then by 781 relaxations in another learned potential, with the fragments set down at random sites or as in like cases' products. DFT relaxed 8 of the forms that those searches gave. The times that are listed leave out those searches' runs on the potentials.", "zero_point_terms": "They are harmonic, from the vibrations of 7 atoms at and around the reacting bonds, with all the others held.", "warnings": "The optimiser's points go through the program's interface for dynamics, which can warn of a trajectory's energy whenever the search jumps to an unrelated structure. A real change of electronic state at a given structure shows against its single point, and is then listed as a doubt."}, "known_errors": ["This sort of step hasn't been checked against measurements. Where 17 saddles from the same search were set against experiments, mostly for small molecules on silicon and metals, r²SCAN+rVV10's energy from the gas was off by 0.38 eV on average (70% of their mean size), and too low in 16. In a related check of 14 measured bonds of H, O, Cl and I atoms to metals, r²SCAN+rVV10 overbound by a mean 12% (28% in the four with a halogen), where RPBE erred by 5%.", "In a random 44 steps with a whole barrier, a harder search from another seed moved that by a mean 0.04 eV (3%), and lowered no highest saddle by over 0.05 eV, but in two it found only a barrier 0.3 or 0.5 eV (5 or 48%) higher. Of eight with a partial or stray path, it lowered one by 1.05 eV (75% of those barriers' mean). Of 11 with no barrier, it gave a saddle in one. ", "Energies are electronic ones, extrapolated to no smearing, with no zero-point, thermal or entropy terms and no spin–orbit coupling. They hold for this slab and coverage, and the slab's size wasn't varied for this case."], "doubts": ["Some of these results are doubtful; see the notes after them."], "reacting_bonds": {"mechanism_searched": "One C–Cl bond parts. The halves were drawn towards open atoms of the surface, but are free to end anywhere, or to part further.", "site_and_mechanism": "with Cl drawn to Rh and C to Rh", "bonds_to_break": ["Cl66–C65"], "pairs_that_the_search_drew_together": ["Rh49–Cl66", "Rh50–C65"]}, "outcome": "One saddle was found on the path. The lowest product found in which two of the gas's bonds have parted is CCl₂ (on 3 Rh) + 2 Cl (each on 3 Rh). The lowest product found with just one bond parted has a fragment upside down or unbound. Bound through its central atom, that fragment parted further as DFT relaxed it.", "values": [{"quantity": "barrier", "definition": "The energy of the saddle less that of the path's start.", "eV": {"r²SCAN+rVV10": 0.07, "rev-vdW-DF2": 0.06, "RPBE": 0.04}, "agreement": "The slab's 2 methods with dispersion span 0.01 eV.", "zero_point_term_to_add_eV": {"r²SCAN+rVV10": -0.02}}, {"quantity": "saddle's energy from the gas", "definition": "The energy of the saddle less that of the reactants apart. It's negative where the saddle lies below the gas's level.", "eV": {"r²SCAN+rVV10": -1.21, "rev-vdW-DF2": -0.89, "RPBE": 0.55}, "agreement": "The slab's 2 methods with dispersion agree on the sign, and span 0.32 eV, or 26% of r²SCAN+rVV10's value. RPBE, without dispersion, has the opposite sign to r²SCAN+rVV10.", "zero_point_term_to_add_eV": {"r²SCAN+rVV10": -0.03}}, {"quantity": "reverse barrier", "definition": "The energy of the saddle less that of the path's end.", "eV": {"r²SCAN+rVV10": 0.58, "rev-vdW-DF2": 0.34, "RPBE": 0.37}, "agreement": "The slab's 2 methods with dispersion span 0.24 eV, or 41% of r²SCAN+rVV10's value.", "zero_point_term_to_add_eV": {"r²SCAN+rVV10": -0.01}}, {"quantity": "largest rise", "definition": "Each method's own largest rise from one state to a later one, between the reactants and the products, among the states that it calculated. In r²SCAN+rVV10 it's from the path's start to the saddle.", "eV": {"r²SCAN+rVV10": 0.07, "rev-vdW-DF2": 0.06, "RPBE": 0.55}, "agreement": "The slab's 2 methods with dispersion span 0.01 eV.", "zero_point_term_to_add_eV": {"r²SCAN+rVV10": -0.02}}, {"quantity": "adsorption energy", "definition": "The energy of the path's start less that of the reactants apart. It's negative where the gas binds, before it reacts. Only places near the reacting sites were searched.", "eV": {"r²SCAN+rVV10": -1.29, "rev-vdW-DF2": -0.95, "RPBE": 0.51}, "agreement": "The slab's 2 methods with dispersion agree on the sign, and span 0.34 eV, or 26% of r²SCAN+rVV10's value. RPBE, without dispersion, has the opposite sign to r²SCAN+rVV10.", "zero_point_term_to_add_eV": {"r²SCAN+rVV10": -0.01}}, {"quantity": "reaction energy", "definition": "The energy of the path's end less that of the reactants apart. It's negative where the step releases energy. The product is the minimum in which this path ends, and may not be the lowest.", "eV": {"r²SCAN+rVV10": -1.79, "rev-vdW-DF2": -1.23, "RPBE": 0.17}, "agreement": "The slab's 2 methods with dispersion agree on the sign, and span 0.56 eV, or 31% of r²SCAN+rVV10's value. RPBE, without dispersion, has the opposite sign to r²SCAN+rVV10.", "zero_point_term_to_add_eV": {"r²SCAN+rVV10": -0.02}}, {"quantity": "reaction energy to the lowest product found", "definition": "The energy of a further splitting, to the lowest product of a separate search over sites and conformers, which a learned potential proposed and DFT relaxed. No path to that product was calculated. This case's series take this value. In it C65 is bonded to Cl67, Cl69, Rh56 and Rh52; Cl66 is bonded to Rh49, Rh61 and Rh64; Cl68 is bonded to Rh59, Rh60 and Rh55.", "eV": {"r²SCAN+rVV10": -5.43, "rev-vdW-DF2": -4.71, "RPBE": -2.9}, "agreement": "The slab's 2 methods with dispersion agree on the sign, and span 0.72 eV, or 13% of r²SCAN+rVV10's value. RPBE, without dispersion, has the same sign as r²SCAN+rVV10."}], "rate_constants": {"about": "log₁₀ of rates in s⁻¹ over one saddle at one site, by harmonic transition-state theory. Each takes its method's energies, and r²SCAN+rVV10's quantum vibrations of the atoms that the zero-point terms cover, with those under 50 cm⁻¹ raised to that. The spread is that of the methods with dispersion. It isn't the whole error, since tunnelling, other paths, anharmonic motion and the other atoms' entropy are left out. None is given where a barrier is too low for the theory, or from a molecule that the method binds by under 3kT. They haven't been checked against measurements, and aren't rates of growth or etching.", "tables": [{"of": "From the path's start over the saddle. The molecule can desorb instead, so this doesn't rank gases by how readily they react.", "rates": [{"celsius": 25, "log10_per_second": {"r²SCAN+rVV10": 11.8, "rev-vdW-DF2": null, "RPBE": null}}]}, {"of": "Backwards from the path's end over the saddle.", "rates": [{"celsius": 25, "log10_per_second": {"r²SCAN+rVV10": 2.6, "rev-vdW-DF2": 6.6, "RPBE": 6.0}, "spread_in_decades": 4.0}, {"celsius": 250, "log10_per_second": {"r²SCAN+rVV10": 6.7, "rev-vdW-DF2": 9.0, "RPBE": 8.7}, "spread_in_decades": 2.3}, {"celsius": 600, "log10_per_second": {"r²SCAN+rVV10": 8.9, "rev-vdW-DF2": 10.3, "RPBE": 10.1}, "spread_in_decades": 1.4}]}]}, "notes": ["In rev-vdW-DF2 the atoms' moments differ much from r²SCAN+rVV10's in the surface before the step, the path's start, the saddle and the path's end.", "In RPBE the atoms' moments differ much from r²SCAN+rVV10's in the surface before the step, the path's start, the saddle and the path's end."], "states": {"about": "All of these are r²SCAN+rVV10's, unless a key names another method. An atom's number is its place in the cell, and a bonded neighbour is any atom within about 1.3 times the sum of the covalent radii, which at a saddle can be a mere contact. Energies count from the surface before the step, with any arriving gas far away. An imaginary wavenumber is from DFT's curvature along a direction that the optimiser's model gave, so its size is a lower limit. Atoms' moments are Hirshfeld's. Where a molecule has no bound empty level, its LUMO is a state of its box. A d band's centre is taken from 10 eV below the Fermi level to 5 eV above. The dipole is the whole cell's, and is positive where its positive end is on top.", "in_order": [{"state": "the surface before the step", "is": "a minimum", "bonded_neighbours_Å": {"Rh49": "9 Rh at 2.66 to 2.68", "Rh50": "9 Rh at 2.66 to 2.68"}, "bader_charges_e": {"Rh49": -0.05, "Rh50": -0.05}, "moments_muB": {"cell": 0.5, "Rh49": -0.46, "Rh50": -0.46}, "work_function_eV": 5.22, "d_band_centres_from_the_fermi_level_eV": {"Rh49": -1.95, "Rh50": -1.95}, "cell's_moment_by_method_muB": {"r²SCAN+rVV10": 0.5, "rev-vdW-DF2": 0.0, "RPBE": 0.0}, "dipole_e_Å": 0.01}, {"state": "the arriving gas", "is": "a molecule of CCl₄", "lengths_Å": {"Cl66–C65": 1.77}, "bonded_neighbours_Å": {"C65": "Cl67 1.77, Cl68 1.77, Cl66 1.77, Cl69 1.77", "Cl66": "C65 1.77"}, "bader_charges_e": {"C65": 0.54, "Cl66": -0.13}, "homo_lumo_gap_eV": {"r²SCAN+rVV10": 5.31}}, {"state": "the path's start", "is": "a minimum", "energy_eV": -1.29, "lengths_Å": {"Cl66–C65": 1.84, "Rh49–Cl66": 3.54, "Rh50–C65": 3.43}, "bonded_neighbours_Å": {"Rh49": "9 Rh at 2.64 to 2.70", "Rh50": "Cl66 2.39, 9 Rh at 2.67 to 2.74", "C65": "Cl68 1.73, Cl69 1.83, Cl67 1.83, Cl66 1.84", "Cl66": "C65 1.84, Rh50 2.39"}, "bader_charges_e": {"Rh49": -0.06, "Rh50": 0.03, "C65": 0.42, "Cl66": -0.15, "sum over the atoms from the gas": -0.13}, "moments_muB": {"cell": 0.96, "Rh49": -0.44, "Rh50": -0.2, "C65": 0.01, "Cl66": -0.01}, "work_function_eV": 4.3, "dipole_e_Å": 0.5, "other_bonds_since_the_reactants": "Rh50–Cl66, Rh51–Cl67 and Rh62–Cl69 formed"}, {"state": "the saddle", "is": "a saddle", "energy_eV": -1.21, "lengths_Å": {"Cl66–C65": 2.2, "Rh49–Cl66": 3.29, "Rh50–C65": 3.54}, "imaginary_wavenumber_per_cm": 190, "bonded_neighbours_Å": {"Rh49": "9 Rh at 2.64 to 2.71", "Rh50": "Cl66 2.29, 9 Rh at 2.66 to 2.73", "C65": "Cl68 1.71, Cl69 1.79, Cl67 1.79, Cl66 2.20", "Cl66": "C65 2.20, Rh50 2.29"}, "bader_charges_e": {"Rh49": -0.03, "Rh50": 0.09, "C65": 0.38, "Cl66": -0.29, "sum over the atoms from the gas": -0.31}, "moments_muB": {"cell": 1.12, "Rh49": -0.45, "Rh50": -0.19, "C65": 0.1, "Cl66": 0.03}, "work_function_eV": 4.53, "dipole_e_Å": 0.38, "other_bonds_since_the_reactants": "Rh51–Cl67 and Rh62–Cl69 formed"}, {"state": "the path's end", "is": "a minimum", "energy_eV": -1.79, "lengths_Å": {"Cl66–C65": 3.4, "Rh49–Cl66": 2.44, "Rh50–C65": 3.43}, "bonded_neighbours_Å": {"Rh49": "Cl66 2.44, 9 Rh at 2.62 to 2.75", "Rh50": "Cl66 2.46, 9 Rh at 2.62 to 2.74", "C65": "Cl68 1.70, Cl67 1.74, Cl69 1.74", "Cl66": "Rh49 2.44, Rh54 2.44, Rh50 2.46"}, "bader_charges_e": {"Rh49": 0.07, "Rh50": 0.07, "C65": 0.35, "Cl66": -0.44, "sum over the atoms from the gas": -0.47}, "moments_muB": {"cell": 2.23, "Rh49": -0.26, "Rh50": -0.22, "C65": 0.51, "Cl66": -0.01}, "work_function_eV": 4.48, "dipole_e_Å": 0.41, "other_bonds_since_the_reactants": "Rh50–Cl66, Rh51–Cl67, Rh54–Cl66 and Rh62–Cl69 formed"}]}, "structures": {"about": "Positions in Å of the reacting groups and the atoms that hold them, with the vacuum along +z. The minima and saddles are r²SCAN+rVV10's. The slab is periodic in its plane, so two bonded atoms may be printed a cell apart.", "the path's start": "Rh49 0.01 6.17 12.49; Rh50 -1.31 8.49 12.56; Rh51 -2.68 10.86 12.56; Rh54 1.36 8.51 12.49; Rh62 -4.05 8.49 12.56; C65 -2.68 9.28 15.60; Cl66 -1.19 8.42 14.95; Cl67 -2.68 10.99 14.95; Cl68 -2.67 9.28 17.34; Cl69 -4.16 8.42 14.95", "the saddle": "Rh49 0.01 6.17 12.50; Rh50 -1.31 8.49 12.53; Rh51 -2.68 10.86 12.56; Rh54 1.36 8.51 12.50; Rh62 -4.05 8.49 12.56; C65 -2.78 9.32 15.64; Cl66 -1.04 8.28 14.79; Cl67 -2.69 10.98 14.98; Cl68 -2.71 9.28 17.35; Cl69 -4.20 8.46 14.98", "the path's end": "Rh49 0.00 6.14 12.53; Rh50 -1.36 8.51 12.52; Rh51 -2.68 10.85 12.56; Rh54 1.38 8.53 12.52; Rh62 -4.04 8.49 12.56; C65 -2.73 9.31 15.56; Cl66 0.03 7.71 14.39; Cl67 -2.63 10.95 14.99; Cl68 -2.27 9.04 17.18; Cl69 -4.10 8.40 14.99"}, "notes_on_the_results": {"doubts": ["In r²SCAN+rVV10 this slab is slightly lower with weak magnetic moments, which are probably an artefact of the functional."]}, "run_times": ["search for the step's paths with the learned potential PET-MAD and D3(BJ) (69 atoms): 1,236 s on 16 vCPUs (AMD EPYC).", "starts for a second search with the learned potential PET-MAD and D3(BJ) (69 atoms): 408 s on 8 vCPUs (AMD EPYC).", "searches for saddles and their ends with a learned potential, and not DFT (69 atoms): 24 s on one shared H100.", "single points on a second search's paths with the learned potential PET-MAD and D3(BJ) (69 atoms): 56 s on 4 vCPUs (AMD EPYC).", "r²SCAN+rVV10 relaxation, with the learned potential PET-MAD choosing the steps, 12 runs (64 to 69 atoms): 206 to 3,276 s each on 16 vCPUs (AMD EPYC, AMD EPYC 9755, Intel Xeon, Intel Xeon 6975P-C).", "r²SCAN+rVV10 single point, with a search for lower electronic states, 15 runs (64 to 69 atoms): 437 to 4,055 s each on 16 vCPUs (AMD EPYC, AMD EPYC 9755, Intel Xeon, Intel Xeon 6975P-C, Intel Xeon Platinum 8375C, Intel Xeon Platinum 8488C).", "r²SCAN+rVV10 relaxation of a molecule in the DFT code, with the learned potential PET-MAD choosing the steps (5 atoms): 13 s on 8 vCPUs (AMD EPYC).", "r²SCAN+rVV10 single point of a molecule in the DFT code, with a search for lower electronic states (5 atoms): 16 s on 8 vCPUs (AMD EPYC).", "r²SCAN+rVV10 search for saddles and their ends in the DFT code, with the learned potential PET-MAD choosing the steps (69 atoms): 16,146 s on 16 vCPUs (Intel Xeon).", "rev-vdW-DF2 single point, with a search for lower electronic states, 2 runs (64 to 69 atoms): 137 to 430 s each on 16 vCPUs (AMD EPYC, AMD EPYC 9755).", "RPBE single point, with a search for lower electronic states, 2 runs (64 to 69 atoms): 313 to 405 s each on 16 vCPUs (AMD EPYC 9755, Intel Xeon 6975P-C).", "rev-vdW-DF2 single point of a molecule in the DFT code, with a search for lower electronic states (5 atoms): 15 s on 8 vCPUs (AMD EPYC).", "RPBE single point of a molecule in the DFT code, with a search for lower electronic states (5 atoms): 16 s on 8 vCPUs (Intel Xeon).", "rev-vdW-DF2 single points on 3 structures in the DFT code, with a search for lower electronic states (69 atoms): 1,047 s on 16 vCPUs (Intel Xeon).", "RPBE single points on 3 structures in the DFT code, with a search for lower electronic states (69 atoms): 820 s on 16 vCPUs (Intel Xeon).", "r²SCAN+rVV10 force constants by finite differences in the DFT code, 4 runs (64 to 69 atoms): 1,311 to 4,411 s each on 16 vCPUs (AMD EPYC, AMD EPYC 9755, Intel Xeon).", "r²SCAN+rVV10 force constants by finite differences in the DFT code (5 atoms): 65 s on 8 vCPUs (AMD EPYC)."]}